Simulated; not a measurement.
{"formula": "CuGaGe", "space_group": "F-43m", "property": "band gap", "method": {"name": "HSE06, without phonons or spin–orbit coupling", "program": "dft", "known_error": "In our tests HSE06 closed several narrow gaps, of up to 0.3 eV, and an optical one of 0.75 eV. A zero can also be false where the real crystal has a lower symmetry."}, "values": {"band_gap_eV": 0.0}, "structure": {"cell": {"a": 5.801}, "sites": [["Cu", "4a", 0, 0, 0], ["Ga", "4c", 0.25, 0.25, 0.25], ["Ge", "4d", 0.75, 0.75, 0.75]], "relaxed_in": "r²SCAN", "starting_structure": "a calculated one from the Alexandria database"}, "ground_state": {"method": "r²SCAN", "program": "dft", "energy_above_hull_meV_per_atom": 104, "band_gap_eV": 0.0, "magnetic_order": "none"}, "run_times": {"this_property": ["HSE06 single point with band energies (3 atoms, 7×7×7 k-mesh, bands at 4 k-points): 10 s on 16 vCPUs (Intel Xeon)."]}}